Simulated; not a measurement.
{"formula": "MnCoC", "space_group": "P2_1/c", "property": "magnetic ground state among collinear orders", "method": {"name": "r²SCAN", "program": "dft", "known_error": "On metals of V to Ni other than oxides and halides in our tests, it told rightly whether a magnet has a net moment or is an antiferromagnet in 82 of 96, made strong magnets' net moments 14% too large on average, and gave moments to 13 of 22 that have no magnetic order. Its competing phases and elements may have used any of our builds. Put on one zero, their energies agreed within 0.13 meV per atom in nine of ten, but about one magnetic run in fifty ended in another state."}, "notes": ["The moments are spins alone, and a site's is that within a sphere whose radius is about 0.4 of its atom's shortest bond.", "Moments that are too large can reverse the polarisation's sign, as they do in iron.", "r²SCAN puts the magnetic metals Cr, Fe and Co too low in energy beside many of their compounds, so one that has been made can seem unstable, most of all where that element is among its competing phases.", "In our tests r²SCAN made most magnetic metals' net moments too large, a few by over half. A weak moment can be several times too large, and even a large one may not be real."], "caution": "Some of these results are doubtful; see the notes after them.", "structure": {"cell": {"a": 4.821, "b": 4.408, "c": 5.492, "beta": 91.29}, "sites": [["Mn", "4e", 0.0869, 0.2534, 0.3805], ["Co", "4e", 0.4153, 0.739, 0.3793], ["C", "4e", 0.259, 0.5106, 0.6386]], "relaxed_in": "r²SCAN", "starting_structure": "a calculated one from the Alexandria database"}, "values": {"magnetic_order": "ferromagnetic", "kind_of_order_is_decided_in_this_method": true, "net_moment_μB_per_formula_unit": 3.54, "magnetisation_T": 1.41, "site_moments_μB": {"Mn": 2.52, "Co": 0.95, "C": -0.17}, "spin_polarisation_at_fermi_level_percent": -37, "list_of_orders": [{"order": "parallel spins", "energy_meV_per_magnetic_atom": 0}, {"order": "spins opposed in all of the Co–Co pairs at 2.61 Å, none of the Co–Mn pairs at 2.66 Å, none of the Mn–Mn pairs at 2.68 Å and none of the bridged Mn–Mn pairs at 2.75 Å", "energy_meV_per_magnetic_atom": 51}, {"order": "spins opposed in half of the Co–Co pairs at 2.61 Å, half of the Co–Mn pairs at 2.66 Å, half of the Mn–Mn pairs at 2.68 Å and none of the bridged Mn–Mn pairs at 2.75 Å", "energy_meV_per_magnetic_atom": 61}]}, "ground_state": {"method": "r²SCAN", "program": "dft", "energy_above_hull_meV_per_atom": 219}, "notes_on_the_results": {"notes": ["By their coarse meshes of k-points, the list's energies can be several meV off.", "The polarisation is averaged over about 0.1 eV, and is negative since it favours the minority spin.", "This is the lowest state found from 23 collinear starts. The list's distances and energies, per Mn or Co atom, are from rougher runs with fewer k-points, on the structure relaxed from parallel spins. With the two compared states relaxed and with the full k-points, the best other state lies 45 meV per Mn or Co atom higher. The list leaves out further states, from +61 up."]}}